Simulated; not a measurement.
{"formula": "CsK3Na8", "space_group": "P3m1", "property": "plasma frequency and Fermi velocity", "method": {"name": "r²SCAN", "program": "The DFT code and BoltzTraP2 26.3.1", "known_error": "In our tests on 28 metals, its plasma frequencies missed the measured ones by 13% in the median and were mostly too high, most of all in the magnets Fe and FeSn, at 1.7 and 2.6 times the measured."}, "notes": ["BoltzTraP2 interpolated the bands from 318 irreducible k-points. The sums over the Fermi surface are at 300 K, without spin–orbit coupling. The plasma frequency is Drude's, unscreened. All electrons are taken to have one mean free path λ, which isn't calculated. Correlations that make electrons heavier are left out."], "structure": {"cell": {"a": 7.554, "c": 12.538}, "sites": [["Cs", "1a", 0, 0, 0], ["K", "1a", 0, 0, 0.3814], ["K", "1b", "1/3", "2/3", 0.4985], ["K", "1b", "1/3", "2/3", 0.8675], ["Na", "1c", "2/3", "1/3", 0.4342], ["Na", "1c", "2/3", "1/3", 0.9351], ["Na", "3d", 0.4995, 0.5005, 0.1926], ["Na", "3d", 0.8319, 0.1681, 0.682]], "relaxed_in": "r²SCAN", "starting_structure": "a calculated one from the Alexandria database"}, "values": {"plasma_frequency_eV": 3.35, "rms_fermi_velocity_1e5_m_per_s": 6.23, "resistivity_times_mean_free_path_1e-16_ohm_m2": 28.3, "lowest_plasma_frequency_eV": 3.03, "highest_plasma_frequency_eV": 3.5, "resistivity_times_mean_free_path_along_best_axis_1e-16_ohm_m2": 26.3, "resistivity_times_mean_free_path_along_worst_axis_1e-16_ohm_m2": 33.3}, "ground_state": {"method": "r²SCAN", "program": "dft", "energy_above_hull_meV_per_atom": 4, "magnetic_order": "none"}, "notes_on_the_results": {"notes": ["The plasma frequency is 3.50 eV in the ab plane and 3.03 along c, with a root mean square of 3.35. On their own k-mesh, these sums have 0.57 states per eV and atom at the Fermi level.", "The resistivity times λ is 26.3 × 10⁻¹⁶ Ω m² in the ab plane and 33.3 along c, with a harmonic mean of 28.3."]}, "run_times": {"this_property": ["r²SCAN single point with band energies, 7 runs (12 atoms, 108 k-points): from 22 s (bands at 54 k-points) to 86 s (bands at 320 k-points) on 16 vCPUs (Intel Xeon), summing to 5.6 min.", "BoltzTraP2, band interpolation and Boltzmann transport, 4 runs (12 atoms): from 4 s (8 bands, 24 irreducible k-points) to 5 s (7 bands, 119 irreducible k-points) on 4 vCPUs (Intel Xeon), summing to 18 s.", "Together these used 91 vCPU-minutes."]}}